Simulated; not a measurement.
{"formula": "C30H34O2", "space_group": "P-1", "property": "electric field gradients and quadrupole couplings", "method": {"name": "r²SCAN+rVV10", "program": "dft", "known_error": "In our tests on 74 crystals, 83 quadrupole couplings of various elements lay typically 10% from the measured ones, and within 25% four times in five, though small ones can be far off."}, "notes": ["The gradients are for atoms at rest. Vzz is the tensor's principal value of largest size. A coupling is the size of eQVzz/h, for the isotope's tabulated quadrupole moment Q (Stone, IAEA, INDC(NDS)-0833, 2021). A site's number counts its element's sites in the structure's order.", "Our tests had no ²H. Where water or a CH₃, NH₃ or NH₄ group turns, a measured coupling is an average, and can be far smaller.", "The remaining notes are on the crystal's structure and ground state.", "In a crystal of molecules, the gap in r²SCAN+rVV10 was typically 35 to 45% narrower than by G₀W₀ in our tests."], "caution": "Some of these results are doubtful; see the notes after them.", "values": {"sites": {"C1": {"Vzz_1e21_V_per_m2": 0.77, "asymmetry": 0.48}, "C2": {"Vzz_1e21_V_per_m2": 2.42, "asymmetry": 0.29}, "C3": {"Vzz_1e21_V_per_m2": -0.67, "asymmetry": 0.99}, "C4": {"Vzz_1e21_V_per_m2": 2.33, "asymmetry": 0.35}, "C5": {"Vzz_1e21_V_per_m2": 2.02, "asymmetry": 0.45}, "C6": {"Vzz_1e21_V_per_m2": 3.09, "asymmetry": 0.31}, "C7": {"Vzz_1e21_V_per_m2": 2.05, "asymmetry": 0.46}, "C8": {"Vzz_1e21_V_per_m2": 0.68, "asymmetry": 0.93}, "C9": {"Vzz_1e21_V_per_m2": 4.6, "asymmetry": 0.12}, "C10": {"Vzz_1e21_V_per_m2": 1.4, "asymmetry": 0.53}, "C11": {"Vzz_1e21_V_per_m2": 3.73, "asymmetry": 0.21}, "C12": {"Vzz_1e21_V_per_m2": 0.71, "asymmetry": 0.17}, "C13": {"Vzz_1e21_V_per_m2": 0.9, "asymmetry": 0.52}, "C14": {"Vzz_1e21_V_per_m2": 3.43, "asymmetry": 0.24}, "C15": {"Vzz_1e21_V_per_m2": 2.25, "asymmetry": 0.37}, "H1": {"Vzz_1e21_V_per_m2": 2.81, "asymmetry": 0.03, "isotope": "2H", "quadrupole_coupling_size_MHz": 0.194, "highest_NQR_line_MHz": 0.147}, "H2": {"Vzz_1e21_V_per_m2": 2.75, "asymmetry": 0.03, "isotope": "2H", "quadrupole_coupling_size_MHz": 0.19, "highest_NQR_line_MHz": 0.144}, "H3": {"Vzz_1e21_V_per_m2": 2.8, "asymmetry": 0.03, "isotope": "2H", "quadrupole_coupling_size_MHz": 0.193, "highest_NQR_line_MHz": 0.146}, "H4": {"Vzz_1e21_V_per_m2": 2.81, "asymmetry": 0.05, "isotope": "2H", "quadrupole_coupling_size_MHz": 0.195, "highest_NQR_line_MHz": 0.148}, "H5": {"Vzz_1e21_V_per_m2": 2.81, "asymmetry": 0.03, "isotope": "2H", "quadrupole_coupling_size_MHz": 0.194, "highest_NQR_line_MHz": 0.147}, "H6": {"Vzz_1e21_V_per_m2": 2.87, "asymmetry": 0.08, "isotope": "2H", "quadrupole_coupling_size_MHz": 0.199, "highest_NQR_line_MHz": 0.153}, "H7": {"Vzz_1e21_V_per_m2": 2.83, "asymmetry": 0.05, "isotope": "2H", "quadrupole_coupling_size_MHz": 0.195, "highest_NQR_line_MHz": 0.149}, "H8": {"Vzz_1e21_V_per_m2": 2.78, "asymmetry": 0.03, "isotope": "2H", "quadrupole_coupling_size_MHz": 0.192, "highest_NQR_line_MHz": 0.145}, "H9": {"Vzz_1e21_V_per_m2": 2.81, "asymmetry": 0.03, "isotope": "2H", "quadrupole_coupling_size_MHz": 0.194, "highest_NQR_line_MHz": 0.147}, "H10": {"Vzz_1e21_V_per_m2": 2.81, "asymmetry": 0.03, "isotope": "2H", "quadrupole_coupling_size_MHz": 0.194, "highest_NQR_line_MHz": 0.147}, "H11": {"Vzz_1e21_V_per_m2": 2.85, "asymmetry": 0.04, "isotope": "2H", "quadrupole_coupling_size_MHz": 0.197, "highest_NQR_line_MHz": 0.15}, "H12": {"Vzz_1e21_V_per_m2": 2.83, "asymmetry": 0.05, "isotope": "2H", "quadrupole_coupling_size_MHz": 0.196, "highest_NQR_line_MHz": 0.149}, "H13": {"Vzz_1e21_V_per_m2": 2.8, "asymmetry": 0.03, "isotope": "2H", "quadrupole_coupling_size_MHz": 0.193, "highest_NQR_line_MHz": 0.147}, "H14": {"Vzz_1e21_V_per_m2": 2.88, "asymmetry": 0.09, "isotope": "2H", "quadrupole_coupling_size_MHz": 0.199, "highest_NQR_line_MHz": 0.154}, "H15": {"Vzz_1e21_V_per_m2": 2.82, "asymmetry": 0.05, "isotope": "2H", "quadrupole_coupling_size_MHz": 0.195, "highest_NQR_line_MHz": 0.149}, "H16": {"Vzz_1e21_V_per_m2": 2.77, "asymmetry": 0.02, "isotope": "2H", "quadrupole_coupling_size_MHz": 0.191, "highest_NQR_line_MHz": 0.144}, "H17": {"Vzz_1e21_V_per_m2": 2.82, "asymmetry": 0.03, "isotope": "2H", "quadrupole_coupling_size_MHz": 0.195, "highest_NQR_line_MHz": 0.148}, "O": {"Vzz_1e21_V_per_m2": -18.9, "asymmetry": 0.31, "Vzz_axis": "at 89° to its shortest bond (to C)", "isotope": "17O", "quadrupole_coupling_size_MHz": 11.7, "highest_NQR_line_MHz": 3.45}}}, "structure": {"cell": {"a": 8.34, "b": 8.383, "c": 8.751, "alpha": 69.19, "beta": 85.93, "gamma": 76.72}, "sites": [["C", "2i", 0.0018, 0.2034, 0.0767], ["C", "2i", 0.0425, 0.8632, 0.4368], ["C", "2i", 0.083, 0.7189, 0.3675], ["C", "2i", 0.0979, 0.1249, 0.4662], ["C", "2i", 0.1382, 0.9889, 0.403], ["C", "2i", 0.1752, 0.23, 0.0476], ["C", "2i", 0.2028, 0.3666, 0.9082], ["C", "2i", 0.2038, 0.2565, 0.4329], ["C", "2i", 0.2914, 0.9744, 0.3027], ["C", "2i", 0.3106, 0.1204, 0.1497], ["C", "2i", 0.3591, 0.3999, 0.8657], ["C", "2i", 0.387, 0.5417, 0.7116], ["C", "2i", 0.3799, 0.9519, 0.7878], ["C", "2i", 0.4704, 0.1527, 0.1084], ["C", "2i", 0.4903, 0.2921, 0.9688], ["H", "2i", 0.0042, 0.9321, 0.8993], ["H", "2i", 0.0172, 0.271, 0.712], ["H", "2i", 0.0538, 0.7635, 0.8187], ["H", "2i", 0.0751, 0.7134, 0.0303], ["H", "2i", 0.097, 0.5916, 0.4653], ["H", "2i", 0.0983, 0.4497, 0.8298], ["H", "2i", 0.1968, 0.7186, 0.2988], ["H", "2i", 0.1552, 0.3758, 0.3299], ["H", "2i", 0.2107, 0.2947, 0.5386], ["H", "2i", 0.2793, 0.6494, 0.6733], ["H", "2i", 0.2792, 0.8842, 0.827], ["H", "2i", 0.3298, 0.2062, 0.4033], ["H", "2i", 0.342, 0.0819, 0.7964], ["H", "2i", 0.3872, 0.6823, 0.0603], ["H", "2i", 0.4023, 0.9713, 0.6587], ["H", "2i", 0.4155, 0.4895, 0.6122], ["H", "2i", 0.4914, 0.5946, 0.724], ["O", "2i", 0.4012, 0.8429, 0.3542]], "relaxed_in": "r²SCAN+rVV10", "starting_structure": "a measured one from the Crystallography Open Database"}, "ground_state": {"method": "r²SCAN+rVV10", "program": "dft", "energy_above_hull_meV_per_atom": 123, "magnetic_order": "none"}, "notes_on_the_results": {"notes": ["By Löwdin's projections, O's p orbital along the axis of Vzz holds 1.85 electrons, and the two across it 1.43 each on average. These counts move charge from anions to cations, so they compare only between sites with like neighbours, and to about 0.03 electron. In our tests such counts followed large changes of a gradient, but not always those of about 10%.", "Where the asymmetry is near 1, Vzz's sign and axis say little.", "The remaining notes are on the crystal's structure and ground state.", "Its volume ends 8% smaller than in the measured structure from which it began. The calculation leaves out thermal and zero-point expansion."]}, "run_times": {"this_property": ["r²SCAN+rVV10 single point with electric field gradients (66 atoms, 80 k-points): 22 s on 16 vCPUs (AMD EPYC).", "r²SCAN+rVV10 single point (66 atoms, 80 k-points): 41 s on 16 vCPUs (AMD EPYC).", "Together these used 17 vCPU-minutes."]}}